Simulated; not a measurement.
{"formula": "SrNi2S4", "space_group": "P2_1/m", "property": "electric field gradients and quadrupole couplings", "method": {"name": "r²SCAN", "program": "our DFT code", "known_error": "In our tests on 74 crystals, 83 quadrupole couplings of various elements lay typically 10% from the measured ones, and within 25% four times in five, though small ones can be far off."}, "notes": ["The gradients are for atoms at rest. Vzz is the tensor's principal value of largest size. A coupling is the size of eQVzz/h, for the isotope's tabulated quadrupole moment Q (Stone, IAEA, INDC(NDS)-0833, 2021). A site's number counts its element's sites in the structure's order."], "caution": "Some of these results are doubtful; see the notes after them.", "structure": {"cell": {"a": 6.291, "b": 6.437, "c": 6.968, "beta": 107.98}, "sites": [["Sr", "2e", 0.2984, 0.25, 0.5007], ["Ni", "2a", 0, 0, 0], ["Ni", "2e", 0.5159, 0.25, 0.0066], ["S", "2e", 0.0369, 0.25, 0.7966], ["S", "2e", 0.8018, 0.25, 0.5048], ["S", "4f", 0.3636, 0.0065, 0.1384]], "relaxed_in": "r²SCAN", "starting_structure": "a guess, made by putting other elements into a known structure and scaling its cell"}, "values": {"sites": {"Sr": {"Vzz_1e21_V_per_m2": -2.63, "asymmetry": 0.11, "isotope": "87Sr", "quadrupole_coupling_size_MHz": 19.4, "highest_NQR_line_MHz": 3.23}, "Ni1": {"Vzz_1e21_V_per_m2": -10.6, "asymmetry": 0.31, "isotope": "61Ni", "quadrupole_coupling_size_MHz": 41.4, "highest_NQR_line_MHz": 21.0}, "Ni2": {"Vzz_1e21_V_per_m2": -9.18, "asymmetry": 0.12, "isotope": "61Ni", "quadrupole_coupling_size_MHz": 35.9, "highest_NQR_line_MHz": 18.0}, "S1": {"Vzz_1e21_V_per_m2": 18.4, "asymmetry": 0.44, "Vzz_axis": "towards a neighbouring S", "isotope": "33S", "quadrupole_coupling_size_MHz": 30.9, "highest_NQR_line_MHz": 16.0}, "S2": {"Vzz_1e21_V_per_m2": 24.5, "asymmetry": 0.06, "Vzz_axis": "towards a neighbouring S", "isotope": "33S", "quadrupole_coupling_size_MHz": 41.1, "highest_NQR_line_MHz": 20.6}, "S3": {"Vzz_1e21_V_per_m2": 4.67, "asymmetry": 0.66, "Vzz_axis": "at 56° to its shortest bond (to Ni)", "isotope": "33S", "quadrupole_coupling_size_MHz": 7.84, "highest_NQR_line_MHz": 4.19}}}, "ground_state": {"method": "r²SCAN", "program": "our DFT code", "energy_above_hull_meV_per_atom": 86, "magnetic_order": "none"}, "notes_on_the_results": {"notes": ["By Löwdin's projections, S1's p orbital along the axis of Vzz holds 1.12 electrons, and the two across it 1.61 each on average; S2's p orbital along the axis of Vzz holds 1.07 electrons, and the two across it 1.72 each on average; S3's p orbital along the axis of Vzz holds 1.49 electrons, and the two across it 1.59 each on average. These counts move charge from anions to cations, so they compare only between sites with like neighbours, and to about 0.03 electron. In our tests such counts followed large changes of a gradient, but not always those of about 10%.", "The gradient at Ni1 and Ni2 is less sure than the known error says. In our repeats of gradients over 0.3 × 10²¹ V/m² that passed our other checks, our DFT code's and VASP's sizes differed by over a quarter at 17 of 48 sites of Ni and 12 of 44 of Ir, against 4% of all others.", "The remaining notes are on the crystal's structure and ground state.", "At its size, the gap in r²SCAN is typically 20 to 40% too narrow, by our tests, and can be under half the real one."]}, "run_times": {"this_property": ["Our DFT code, r²SCAN single point with electric field gradients (14 atoms, 150 k-points): 44 s on 4 vCPUs (AMD EPYC).", "Our DFT code, r²SCAN single point (14 atoms, 150 k-points): 42 s on 4 vCPUs (AMD EPYC).", "Together these used 5.7 vCPU-minutes."]}}